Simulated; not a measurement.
{"formula": "Na3Tb2TmS6", "space_group": "C2/m", "property": "orbital make-up of the electronic states", "method": {"name": "r²SCAN, with Löwdin's projections of the states", "program": "our DFT code", "known_error": "In our tests on 61 crystals, our DFT code and VASP agreed within 0.05 eV on a centre and 1 point on a share nine times in ten, but another choice of orbitals often changes a share by 10 to 60% of itself, and typically moves a centre by 0.1 eV, or by 0.3 for an early metal's d and 0.7 for a metal's p."}, "notes": ["Our DFT code projects the states on free atoms' orbitals, made orthogonal by Löwdin's method, and our own script averages over energy, so counts and shares are approximate.", "A shell's centre is the mean energy of the middle 80% of its filled states, over all its element's atoms, and its marks are the means around their 10% and 90% points. Its count includes its share of the bonds, so a formally empty shell has one too.", "Energies are from the valence-band top, and states are counted down to −17 eV. A shell may have gaps between its marks, so its centre is a mean and needn't be a level. Weight in a distant band can pull a mark far out, and the centre too.", "The shares of the highest filled and the lowest empty state are means over any states that are degenerate with them. Those within 0.3 eV can differ, since a flatter band nearby can outweigh that state.", "The rest of the states lies in shells that aren't named, such as most elements' outer s, or in no orbital, as between the atoms. Most metals' empty p shells aren't projected on, so their neighbours' counts and shares take in part of that weight.", "The d shells of Tb and Tm are wide enough to take in part of the neighbours' states, so their weight in the filled states can be too high.", "The remaining notes are on the crystal's structure and ground state.", "Tb and Tm are calculated as trivalent, with their 4f electrons held in the core, so those moments and levels are left out. Their PAW files are pslibrary's, regenerated with an added f projector that was set by agreement with VASP.", "Tm's empty 4f level may really lie below the conduction band, and narrow the gap.", "The gap in r²SCAN is usually too narrow, unless a real 4f level lies inside it."], "values": {"filled_shells": {"Tb 5d": {"electrons_per_atom": 1.8, "centre_eV": null, "lower_mark_eV": null, "upper_mark_eV": -1.1}, "Tm 5d": {"electrons_per_atom": 1.8, "centre_eV": null, "lower_mark_eV": null, "upper_mark_eV": -1.2}, "S 3p": {"electrons_per_atom": 4.9, "centre_eV": -1.55, "lower_mark_eV": -2.7, "upper_mark_eV": -0.5}}, "shares_within_0.3_eV_of_the_valence_band_top_percent": {"S 3p": 96, "Tb 5d": 1, "Tm 5d": 1, "the rest": 2}, "shares_within_0.3_eV_of_the_conduction_band_bottom_percent": {"Tb 5d": 56, "Tm 5d": 22, "S 3p": 10, "the rest": 12}, "shares_of_the_highest_filled_state_percent": {"S 3p": 99, "the rest": 1}, "shares_of_the_lowest_empty_state_percent": {"Tb 5d": 57, "Tm 5d": 23, "S 3p": 8, "the rest": 12}}, "structure": {"cell": {"a": 6.867, "b": 11.895, "c": 7.001, "beta": 109.09}, "sites": [["Na", "2a", 0, 0, 0], ["Na", "4g", 0, 0.3332, 0], ["Tb", "4h", 0, 0.1666, 0.5], ["Tm", "2d", 0, 0.5, 0.5], ["S", "4i", 0.2473, 0, 0.7276], ["S", "8j", 0.2403, 0.3356, 0.728]], "relaxed_in": "r²SCAN", "starting_structure": "a calculated one from the Alexandria database"}, "ground_state": {"method": "r²SCAN", "program": "our DFT code", "energy_above_hull_meV_per_atom": 1, "magnetic_order_without_4f_moments": "none"}, "notes_on_the_results": {"notes": ["Part of Tb 5d lies far down, among the s bands, which pull its lower mark down to −11.3 eV, and can pull its centre too, which comes out at −2.97 eV, so neither is given as a value.", "Part of Tm 5d lies far down, among the s bands, which pull its lower mark down to −11.2 eV, and can pull its centre too, which comes out at −3.09 eV, so neither is given as a value."]}, "run_times": {"this_property": ["Our DFT code, r²SCAN single point with density of states (12 atoms, 100 k-points, 900-point k-mesh for the density of states): 36 s on 16 vCPUs (Intel Xeon)."]}}